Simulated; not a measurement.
{"formula": "Eu2Zn2P3", "space_group": "C2/m", "property": "electric field gradients and quadrupole couplings", "method": {"name": "r²SCAN", "program": "dft", "known_error": "In our tests on 74 crystals, none a known magnet or with a U, 83 quadrupole couplings lay typically 10% from the measured ones, but small ones can be far off, and in four salts with nearly degenerate d orbitals Fe's Mössbauer splittings were mostly 1.6 to 3 times too large."}, "notes": ["The gradients are for atoms at rest. Vzz is the tensor's principal value of largest size. A coupling is the size of eQVzz/h, for the isotope's tabulated quadrupole moment Q (Stone, IAEA, INDC(NDS)-0833, 2021). A site's number counts its element's sites in the structure's order.", "Spin–orbit coupling is left out, which can move the gradients at and beside Eu. In our tests it moved some heavy elements' by next to nothing, and Bi's in Bi₂Se₃ by over half.", "We haven't compared a gradient at Eu with measurement, so the known error doesn't cover it.", "The gradients are those of the magnetic state, whose order, uneven filling of the orbitals or slight distortion can give a site a gradient or an asymmetry that the structure's symmetry forbids. Where it makes a site's atoms differ, the largest is given. An NQR line leaves out the hyperfine field of that order, which would split it.", "The remaining notes are on the crystal's structure and ground state.", "r²SCAN can make the volume of a compound of divalent Eu 5% too small.", "r²SCAN can choose the wrong magnetic order in a metal."], "caution": "The crystal's structure or ground state is in some doubt; see the notes after the results.", "values": {"sites": {"Eu1": {"Vzz_1e21_V_per_m2": 4.54, "asymmetry": 0.54, "isotope": "151Eu", "quadrupole_coupling_size_MHz": 99.0, "highest_NQR_line_MHz": 28.3}, "Eu2": {"Vzz_1e21_V_per_m2": 4.29, "asymmetry": 0.7, "isotope": "151Eu", "quadrupole_coupling_size_MHz": 93.6, "highest_NQR_line_MHz": 26.0}, "Zn1": {"Vzz_1e21_V_per_m2": 3.42, "asymmetry": 0.34, "Vzz_axis": "towards a neighbouring P", "isotope": "67Zn", "quadrupole_coupling_size_MHz": 10.1, "highest_NQR_line_MHz": 2.96}, "Zn2": {"Vzz_1e21_V_per_m2": 2.69, "asymmetry": 0.23, "Vzz_axis": "towards a neighbouring P", "isotope": "67Zn", "quadrupole_coupling_size_MHz": 7.95, "highest_NQR_line_MHz": 2.36}, "P1": {"Vzz_1e21_V_per_m2": -1.86, "asymmetry": 0.31}, "P2": {"Vzz_1e21_V_per_m2": -2.87, "asymmetry": 0.52}, "P3": {"Vzz_1e21_V_per_m2": 9.99, "asymmetry": 0.56}}}, "structure": {"cell": {"a": 15.428, "b": 4.095, "c": 11.436, "beta": 126.58}, "sites": [["Eu", "4i", 0.1068, 0, 0.4502], ["Eu", "4i", 0.2299, 0, 0.8332], ["Zn", "4i", 0.0906, 0, 0.1527], ["Zn", "4i", 0.4567, 0, 0.1828], ["P", "4i", 0.1117, 0, 0.9599], ["P", "4i", 0.3483, 0, 0.7026], ["P", "4i", 0.4274, 0, 0.38]], "relaxed_in": "r²SCAN", "starting_structure": "a measured one from the Crystallography Open Database"}, "ground_state": {"method": "r²SCAN", "program": "dft", "energy_above_hull_meV_per_atom": 0, "magnetic_order": "ferromagnetic"}, "notes_on_the_results": {"notes": ["At Eu1, Eu2, P1, P2 and P3, a coarser mesh of k-points may change the gradient by up to a quarter, or by 0.04 × 10²¹ V/m² where it is small.", "The remaining notes are on the crystal's structure and ground state.", "r²SCAN puts europium's filled 4f states too high, which often closes a gap, and then makes its magnetic order unreliable. In that functional the crystal's electrons nearly fill whole bands, so the real one may well be a semiconductor."]}, "run_times": {"this_property": ["r²SCAN single point with electric field gradients, 2 runs (14 atoms, spin-polarised): 69 s (300 k-points) and 2.5 min (735 k-points) on 16 vCPUs (AMD EPYC)."]}}